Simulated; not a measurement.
{"formula": "Mg6Bi3Sb", "space_group": "Cmc2_1", "property": "relaxed structure and formation energy", "method": {"name": "r²SCAN+rVV10", "program": "dft"}, "notes": ["A learned potential took the relaxation's first steps, and DFT finished it. No distortion of lower symmetry was looked for, except any that an order of spins or orbitals brings, so the crystal may be unstable against one.", "The values with spin–orbit coupling rest on a further run, with no atom moved. All the others leave it out. In our tests on four compounds of Pb, formation energies lay 0.12 eV per atom below measured enthalpies on average without the coupling, and 0.03 below with it.", "The hull is built from a list of measured and predicted phases of these elements, in the same method. Most of those were relaxed by a learned potential and then loosely by DFT, which in a few left the potential's cell as it was.", "Without spin–orbit coupling, which lowers free atoms of Tl, Pb, Bi and Po, the cohesive energy is too high.", "A label such as Mg1 counts that element's sites, in the structure's order.", "Our list of phases has no other structure of this formula, so none was compared.", "Its two gaps alone don't show whether spin–orbit coupling has inverted the bands.", "Without spin–orbit coupling, the gap in r²SCAN+rVV10 of a compound of Pb, Bi or Po can be far wider than the real one, as it is in PbTe and Bi₂Te₃.", "With spin–orbit coupling a gap in r²SCAN+rVV10 is usually too narrow, unless the bands are inverted, so it needn't be nearer the real one than the gap without."], "structure": {"cell": {"a": 11.742, "b": 13.992, "c": 7.144}, "sites": [["Mg", "4a", 0, 0.0237, 0], ["Mg", "4a", 0, 0.2081, 0.3248], ["Mg", "8b", 0.155, 0.4853, 0.4095], ["Mg", "8b", 0.1601, 0.2548, 0.8982], ["Bi", "4a", 0, 0.3911, 0.137], ["Bi", "8b", 0.2072, 0.1126, 0.1841], ["Sb", "4a", 0, 0.1534, 0.6925]], "relaxed_in": "r²SCAN+rVV10", "before_relaxation": {"source": "a calculated one from the Alexandria database", "space_group": "Cmc2_1", "cell": {"a": 12.001, "b": 14.157, "c": 7.204}, "sites": [["Mg", "4a", 0, 0.0225, 0], ["Mg", "4a", 0, 0.2079, 0.3235], ["Mg", "8b", 0.1531, 0.4825, 0.412], ["Mg", "8b", 0.1628, 0.2521, 0.8987], ["Bi", "4a", 0, 0.3907, 0.135], ["Bi", "8b", 0.2062, 0.1107, 0.191], ["Sb", "4a", 0, 0.1541, 0.6951]]}}, "values": {"formation_energy_eV_per_atom": -0.305, "energy_above_hull_meV_per_atom": 51, "cohesive_energy_eV_per_atom": 2.44, "band_gap_eV": 0.79, "gap_is_direct": true, "least_direct_gap_eV": 0.79, "density_g_per_cm3": 5.06, "volume_Å3_per_atom": 29.34, "magnetic_order": "none", "formation_energy_with_spin_orbit_eV_per_atom": -0.285, "band_gap_with_spin_orbit_eV": 0.39, "least_direct_gap_with_spin_orbit_eV": 0.39, "dimensions_of_bonding": 3, "is_polar": true, "nearest_neighbours_Å": {"Mg–Sb": 2.74, "Mg–Bi": 2.86}, "neighbours": {"Mg1": "2 Sb at 2.83 and 2.85 Å, 2 Bi at 3.03 Å and 2 Mg at 3.47 and 3.48 Å", "Mg2 and Mg4": "1 Sb at 2.74 to 2.78 Å, 3 Bi at 2.86 to 3.18 Å and 2 Mg at 3.47 to 3.64 Å", "Mg3": "4 Bi at 2.89 to 2.99 Å and 4 Mg (2 at 3.60 and 2 at 3.64 Å)", "Bi1": "7 Mg at 2.89 to 3.18 Å", "Bi2": "6 Mg at 2.86 to 3.03 Å", "Sb": "5 Mg at 2.74 to 2.85 Å"}, "lowest_mixture_of_other_formulas": [{"formula": "Mg3Bi2", "space_group": "P-3m1", "share_of_atoms": 0.75, "formation_energy_eV_per_atom": -0.31, "structure_is_from": "the Materials Project"}, {"formula": "Mg3Sb2", "space_group": "Ia-3", "share_of_atoms": 0.25, "formation_energy_eV_per_atom": -0.492, "structure_is_from": "the Materials Project"}], "energy_above_that_mixture_meV_per_atom": 51}, "notes_on_the_results": {"notes": ["The formation energy is relative to hcp Mg, rhombohedral Bi and rhombohedral Sb.", "The Mg₃Sb₂ in the mixture lies 7 meV per atom below its usual form, which is in space group P-3m1 (COD 1539534).", "No moments survive from a start with parallel spins.", "The band gap is direct, at Γ."], "on_the_method": {"known_error": "On compounds with a large volume per atom in our tests, it missed measured formation enthalpies by 0.06 eV per atom and volumes by 1.7% on average. Its competing phases and elements may have used any of our builds. Put on one zero, their energies agreed within 0.13 meV per atom in nine of ten, but about one magnetic run in fifty ended in another state."}}, "run_times": {"relaxation_and_ground_state": ["The learned potential PET-MAD, first guess at the structure, which DFT may not use (20 atoms): 12 s on 4 vCPUs (AMD EPYC).", "r²SCAN+rVV10 single point, 2 runs (20 atoms): 22 s (24 k-points) and 32 s (16 k-points, spin-polarised) on 4 vCPUs (AMD EPYC).", "r²SCAN+rVV10 single point (20 atoms, 64 k-points): 17 s on 16 vCPUs (AMD EPYC).", "r²SCAN+rVV10 relaxation (20 atoms, 36 k-points, 5 steps): 19 s on 16 vCPUs (AMD EPYC).", "r²SCAN+rVV10 single point with band energies, 2 runs (20 atoms, 48 k-points): 11 s (bands at 4 k-points) and 27 s (bands at 67 k-points) on 16 vCPUs (AMD EPYC).", "r²SCAN+rVV10+SOC single point with band energies, 2 runs (20 atoms, 24 k-points): 34 s (bands at 10 k-points) and 43 s (with a search for the band edges over many further k-points) on 16 vCPUs (AMD EPYC).", "Together these used 45 vCPU-minutes."]}}